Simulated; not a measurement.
{"formula": "RbLa(CO3)2", "space_group": "C2/c", "property": "relaxed structure and formation energy", "method": {"name": "r²SCAN", "program": "dft", "known_error": "On oxides and halides in our tests, it missed measured formation enthalpies by 0.07 eV per atom and volumes by 1% on average. Its competing phases and elements may have used any of our builds. Put on one zero, their energies agreed within 0.13 meV per atom in nine of ten, but about one magnetic run in fifty ended in another state."}, "notes": ["A learned potential took the relaxation's first steps, and DFT finished it. No distortion of lower symmetry was looked for, except any that an order of spins or orbitals brings, so the crystal may be unstable against one.", "The hull is built from a list of measured and predicted phases of these elements, in the same method. Most of those were relaxed by a learned potential and then loosely by DFT, which in a few left the potential's cell as it was.", "A label such as O1 counts that element's sites, in the structure's order.", "Our list of phases has no other structure of this formula, so none was compared.", "The gap in r²SCAN is typically 20 to 30% too narrow, by our tests."], "structure": {"cell": {"a": 8.959, "b": 9.909, "c": 7.28, "beta": 111.8}, "sites": [["Rb", "4e", 0, 0.1238, 0.25], ["La", "4e", 0, 0.6052, 0.25], ["C", "8f", 0.2317, 0.3837, 0.2625], ["O", "8f", 0.0925, 0.3858, 0.1162], ["O", "8f", 0.1735, 0.2158, 0.7142], ["O", "8f", 0.2339, 0.0162, 0.6174]], "relaxed_in": "r²SCAN", "before_relaxation": {"source": "a calculated one from the Open Quantum Materials Database", "space_group": "C2/c", "cell": {"a": 8.953, "b": 9.737, "c": 7.055, "beta": 110.95}, "sites": [["Rb", "4e", 0, 0.1173, 0.25], ["La", "4e", 0, 0.6065, 0.25], ["C", "8f", 0.2319, 0.3829, 0.2678], ["O", "8f", 0.0918, 0.3813, 0.1202], ["O", "8f", 0.1703, 0.2171, 0.7081], ["O", "8f", 0.2348, 0.0129, 0.6109]]}}, "values": {"formation_energy_eV_per_atom": -2.312, "energy_above_hull_meV_per_atom": 0, "cohesive_energy_eV_per_atom": 6.01, "band_gap_eV": 4.88, "gap_is_direct": true, "least_direct_gap_eV": 4.88, "density_g_per_cm3": 3.81, "volume_Å3_per_atom": 15.0, "magnetic_order": "none", "dimensions_of_bonding": 3, "is_polar": false, "nearest_neighbours_Å": {"C–O": 1.27, "La–O": 2.43, "Rb–O": 2.92}, "neighbours": {"Rb": "10 O at 2.92 to 3.28 Å [2 more O at 3.76 Å]", "La": "8 O at 2.43 to 2.64 Å", "C": "3 O (1 at 1.27, 1 at 1.28 and 1 at 1.30 Å)", "O1": "1 C at 1.30 Å, 2 La at 2.48 and 2.64 Å and 1 Rb at 3.00 Å", "O2": "1 C at 1.27 Å, 1 La at 2.43 Å and 2 Rb at 3.25 and 3.28 Å", "O3": "1 C at 1.28 Å, 1 La at 2.52 Å and 2 Rb at 2.92 and 2.96 Å"}, "shortest_distances_of_other_pairs_Å": {"Rb–C": 3.29}, "lowest_mixture_of_other_formulas": [{"formula": "La2(CO3)3", "space_group": "I2_13", "share_of_atoms": 0.7, "formation_energy_eV_per_atom": -2.454, "structure_is_from": "our own calculations"}, {"formula": "Rb2CO3", "space_group": "P2_1/c", "share_of_atoms": 0.3, "formation_energy_eV_per_atom": -1.885, "structure_is_from": "the Materials Project"}], "energy_above_that_mixture_meV_per_atom": -29}, "notes_on_the_results": {"notes": ["Through its 8 O, La shares edges with 2 La and 2 C, and corners with 4 C. Through its 3 O, C shares an edge with 1 La, and corners with 2 La. That count leaves out Rb.", "The formation energy is relative to bcc Rb, double hcp La, graphite and O₂ molecules.", "The relaxed crystal is itself among the listed phases, one built by analogy with a form of RbSmC₂O₆.", "No moments survive from a start with parallel spins.", "The band gap is direct, at the zone-boundary point k = (0, 1, 0). Here k is in the reciprocal axes of the conventional cell."]}, "run_times": {"relaxation_and_ground_state": ["The learned potential PET-MAD, first guess at the structure, which DFT may not use (20 atoms): 10 s on 4 vCPUs (AMD EPYC).", "r²SCAN single point (20 atoms, 36 k-points, spin-polarised): 10 s on 4 vCPUs (AMD EPYC).", "r²SCAN single point (20 atoms, 144 k-points): 10 s on 16 vCPUs (Intel Xeon).", "r²SCAN relaxation (20 atoms, 36 k-points, 5 steps): 9 s on 16 vCPUs (Intel Xeon).", "r²SCAN single point with band energies (20 atoms, 36 k-points, bands at 75 k-points): 12 s on 16 vCPUs (Intel Xeon).", "r²SCAN single point with band energies (20 atoms, 36 k-points, bands at 5 k-points): 7 s on 4 vCPUs (AMD EPYC).", "Together these used 10 vCPU-minutes."]}}